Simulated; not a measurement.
{"formula": "SrS3", "space_group": "Aea2", "property": "surface energy and band edges", "of": {"face": "(0 1 1)", "terminations": ["S, with 2 S at 0.86 Å beneath it as cut", "Sr, with 2 S at 0.17 Å beneath it as cut"]}, "method": {"name": "r²SCAN+rVV10 on a slab, with HSE06 for the band edges that are marked so", "program": "dft", "known_error": "In our tests on ten faces, ionisation energies were on average 0.4 eV off in HSE06 and 0.8 in r²SCAN, and up to 1.1 and 1.7 too low (MgO), and seven faces' affinities 0.3 and 0.4 eV off on average, and up to 0.9 and 1.2; the surface energy is untested."}, "notes": ["The band edges given are the crystal's own.", "Broken S–S bonds may be left dangling, and a face that rebonds can have a far lower energy and other band edges.", "The surface stress is rough: in our test on one face of a metal, it went from 0.8 to 1.9 N/m with the mesh and the thickness.", "The cut breaks 10.9 Sr–S (2.98 to 3.29 Å) and 2.7 S–S (2.08 Å) bonds per nm², for the two new faces together.", "The slab's two sides differ, so its energy and stress are their means, and any pair of numbers is in the order of the terminations.", "The slab is bare and stoichiometric. A learned potential (PET-OMat) chose its cut and starting positions, from which r²SCAN+rVV10 relaxed it, with its middle held. A reconstruction may have been missed.", "The remaining notes are on the crystal's structure and ground state.", "A real form can lie above another if it is made at high pressure or temperature. DFT can also misrank two forms, as r²SCAN puts rutile above anatase, and hcp Co above bcc.", "The gap in r²SCAN+rVV10 is typically 20 to 30% too narrow, by our tests."], "caution": "Some of these results are doubtful; see the notes after them.", "values": {"mean_surface_energy_J_per_m2": 0.71, "ionisation_energy_eV": [4.64, 4.22], "electron_affinity_eV": [3.39, 2.97], "ionisation_energy_hse06_eV": [4.85, 4.69], "electron_affinity_hse06_eV": [2.82, 2.67], "work_function_eV": [4.72, 4.3], "mean_tensile_surface_stress_averaged_over_directions_N_per_m": 0.6, "outer_atoms_move_out_from_slab_middle_A": [{"S": -0.13}, {"Sr": -0.32}]}, "structure": {"cell": {"a": 6.825, "b": 8.121, "c": 7.088}, "sites": [["Sr", "4a", 0, 0, 0], ["S", "4a", 0, 0, 0.4635], ["S", "8b", 0.1394, 0.1673, 0.6405]], "relaxed_in": "r²SCAN+rVV10", "starting_structure": "a calculated one from the Materials Project", "slab": {"atoms": 32, "thickness_A": 21.4, "surface_cell": {"a": 5.39, "b": 6.83, "gamma": 90.0}}}, "ground_state": {"method": "r²SCAN+rVV10", "program": "dft", "energy_above_hull_meV_per_atom": 22, "magnetic_order": "none"}, "notes_on_the_results": {"notes": ["Relaxing forms new S–S bonds of 2.07 Å in place of severed ones.", "It moves S atoms by up to 1.9 Å, so the values are of a face that has rearranged, and may no longer end as it was cut.", "The slab has no gap, because its faces have states of their own or charge passes between them. Moments or a larger reconstruction could open a gap and lower the energy.", "HSE06 was run on a mesh that is coarse for a slab with no gap, so its band edges are less sure.", "Another cut of this face, which the learned potential puts about as low or lower, wasn't calculated to the end or failed a check.", "The remaining notes are on the crystal's structure and ground state.", "Another structure of this formula, one built by analogy with a form of BaS₃, in space group P-42_1m, lies 10 meV per atom below the crystal."]}, "run_times": {"this_property": ["The learned potential PET-OMat, first guess at the structure, which DFT may not use (8 atoms): 5 s on 4 vCPUs (AMD EPYC).", "The learned potential PET-OMat, screening and relaxations of candidate slabs, 3 runs (at most 128 atoms): from 45 s (1 face) to 3.9 min (12 faces) on 16 vCPUs (AMD EPYC), summing to 6.7 min.", "r²SCAN+rVV10 relaxation in a fixed cell, 7 runs (cell with vacuum): from 8 s (16 atoms, 9 k-points, 6 steps) to 2.2 min (24 atoms, 42 k-points, 16 steps) on 16 vCPUs (AMD EPYC), summing to 5.4 min.", "r²SCAN+rVV10 single point, 7 runs: from 7 s (8 atoms, 54 k-points) to 27 s (24 atoms, 9 k-points, cell with vacuum) on 4 vCPUs (AMD EPYC), summing to 1.9 min.", "r²SCAN+rVV10 single point, 10 runs: from 10 s (24 atoms, 12 k-points, cell with vacuum) to 1.8 min (32 atoms, 88 k-points, cell with vacuum) on 16 vCPUs (AMD EPYC), summing to 7.1 min.", "r²SCAN+rVV10 single point with band energies, 2 runs (cell with vacuum): 26 s (24 atoms, 16 k-points, bands at 38 k-points) and 51 s (40 atoms, 9 k-points, bands at 16 k-points) on 16 vCPUs (AMD EPYC).", "r²SCAN+rVV10 single point with band energies, 2 runs (8 atoms, bands at 1 k-point): 6 s (45 k-points) and 9 s (108 k-points) on 4 vCPUs (AMD EPYC).", "HSE06 single point with band energies (8 atoms, 108 k-points, bands at 2 k-points): 21 s on 16 vCPUs (Intel Xeon).", "HSE06 single point, 3 runs (cell with vacuum): from 20 s (24 atoms, 4 k-points) to 79 s (24 atoms, 12 k-points) on 16 vCPUs (AMD EPYC), summing to 2.0 min.", "Together these used 6.2 vCPU-hours.", "These runs were for 4 cuts of its faces together."]}}